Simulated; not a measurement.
{"series": "Capture at the levels of Sn_Si in orthorhombic Si₂N₂O", "what_changes": "the charge", "about": "These values are gathered from the members' own records, and the series may have further members that aren't given here. A pair of members is compared in the methods that have both. The methods disagree on it if two put it in opposite orders, each by more than any stated margin, and it's otherwise too close to tell if one is within that margin. Signs are counted likewise. A percentage is null where the mean size is within the margin. Agreement between methods doesn't show that they're right.", "quantities": [{"quantity": "the level above the valence band, in eV", "methods_and_checks": ["DFT, in supercells of 120 to 224 sites, with the screened hybrid HSE06, r²SCAN with 1/ε∞ of exact exchange (DD-r²SCAN), the middle-range hybrid HISS and plain r²SCAN. Each has its own band edges and its own curves, along the line between the two charges' minima. A small v is a vacancy. HSE06's levels passed their lab check, missing 55 measured ones, mostly in Si, Ge and GaN, by 0.13 eV on average (10% of the gap), while HISS's and r²SCAN's failed it. HSE06's differences within a host missed by 0.14 eV, nearly their own mean size, its only three in oxides were about 0.4 eV too shallow, and no gate oxide or silicon nitride was checked."], "members": [{"member": "(0/-1)", "note": "-1 is never the stable charge.", "HSE06": 5.11, "DD-r²SCAN": 6.02, "HISS": 5.82, "r²SCAN": 4.32}, {"member": "(-1/-2)", "note": "-1 is never the stable charge. Its own record has further notes.", "HSE06": 4.41, "DD-r²SCAN": 5.46, "HISS": 5.09, "r²SCAN": 3.81}], "agreement": {"margin": 0.03, "all methods": {"on_each_member's_sign": {"disagree": 0}, "on_each_pair's_order": {"disagree": 0}}, "DD-r²SCAN against HSE06": {"on_each_member's_sign": {"disagree": 0}, "on_each_pair's_order": {"disagree": 0}, "mean_difference": 0.98, "mean_absolute_difference_as_percent_of_the_mean_size": 20.6, "mean_absolute_difference_in_changes_between_members_as_percent_of_their_mean_size": 20.0}, "HISS against HSE06": {"on_each_member's_sign": {"disagree": 0}, "on_each_pair's_order": {"disagree": 0}, "mean_difference": 0.695, "mean_absolute_difference_as_percent_of_the_mean_size": 14.6, "mean_absolute_difference_in_changes_between_members_as_percent_of_their_mean_size": 4.3}, "r²SCAN against HSE06": {"on_each_member's_sign": {"disagree": 0}, "on_each_pair's_order": {"disagree": 0}, "mean_difference": -0.695, "mean_absolute_difference_as_percent_of_the_mean_size": 14.6, "mean_absolute_difference_in_changes_between_members_as_percent_of_their_mean_size": 27.1}}}, {"quantity": "the mean of the two charges' relaxation energies, in eV", "methods_and_checks": ["DFT, in supercells of 120 to 224 sites, with the screened hybrid HSE06, r²SCAN with 1/ε∞ of exact exchange (DD-r²SCAN), the middle-range hybrid HISS and plain r²SCAN. Each has its own band edges and its own curves, along the line between the two charges' minima. A small v is a vacancy. These missed their lab check: 20 in HSE06, mostly in GaN, were too large by 0.17 eV on average (53% of their mean), as an offset and not a factor, though changes within a host were good to 28%."], "members": [{"member": "(0/-1)", "note": "-1 is never the stable charge.", "HSE06": 1.67, "DD-r²SCAN": 1.84, "HISS": 1.86, "r²SCAN": 1.6}, {"member": "(-1/-2)", "note": "-1 is never the stable charge. Its own record has further notes.", "DD-r²SCAN": 2.13, "HISS": 2.18, "r²SCAN": 1.88}]}, {"quantity": "the classical barrier to capturing an electron, in eV, where the level is in the gap and the curves give one under 2.5", "methods_and_checks": ["DFT, in supercells of 120 to 224 sites, with the screened hybrid HSE06, r²SCAN with 1/ε∞ of exact exchange (DD-r²SCAN), the middle-range hybrid HISS and plain r²SCAN. Each has its own band edges and its own curves, along the line between the two charges' minima. A small v is a vacancy. These missed their lab check: half of 16 in HSE06 were 0.12 to 2.3 eV where the measured activation energy is under 0.09, so a high one doesn't show that the real capture is slow."], "members": [{"member": "(0/-1)", "note": "-1 is never the stable charge.", "HSE06": 0.0, "DD-r²SCAN": 0.04, "HISS": 0.01, "r²SCAN": 0.01}, {"member": "(-1/-2)", "note": "-1 is never the stable charge. Its own record has further notes.", "HSE06": 0.03, "HISS": 0.04, "r²SCAN": 0.0}]}, {"quantity": "the classical barrier to capturing a hole, in eV, where the level is in the gap and the curves give one under 2.5", "methods_and_checks": ["DFT, in supercells of 120 to 224 sites, with the screened hybrid HSE06, r²SCAN with 1/ε∞ of exact exchange (DD-r²SCAN), the middle-range hybrid HISS and plain r²SCAN. Each has its own band edges and its own curves, along the line between the two charges' minima. A small v is a vacancy. These missed their lab check: half of 16 in HSE06 were 0.12 to 2.3 eV where the measured activation energy is under 0.09, so a high one doesn't show that the real capture is slow."], "members": [{"member": "(0/-1)", "note": "-1 is never the stable charge. HSE06's is over 2.5."}, {"member": "(-1/-2)", "note": "-1 is never the stable charge. Its own record has further notes. HSE06's is not found, as too few points count."}]}]}